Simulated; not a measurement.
{"formula": "Mn2Ti3V(PO4)6", "space_group": "P1", "property": "band gap and magnetic moments under pressure", "method": {"name": "r²SCAN+U (U = 1.7 eV on Mn, 1.4 eV on Ti and 1 eV on V), from cells of slightly less and more volume with the shape and atoms relaxed, at 0 K", "program": "dft", "known_error": "In our tests of r²SCAN on nine mostly stiff crystals without moments, the gap's dE/d ln V was on average 1.0 eV from the measured one and its dE/dP 7 meV per GPa, though a soft crystal's error per GPa can be many times that, and those tests say nothing of a magnet's slopes."}, "notes": ["The remaining notes are on the crystal's structure and ground state.", "In our tests on oxides, the gap in r²SCAN with a U missed measured ones by 0.5 eV on average, and was about as often too wide as too narrow.", "r²SCAN+U can choose the wrong magnetic order, or give one to a crystal that really has none.", "With a U, an order of the d orbitals can distort a crystal far more than it really does."], "caution": "Some of these results are doubtful; see the notes after them.", "values": {"gap_slope_with_pressure_meV_per_GPa": null, "gap_slope_with_log_volume_eV": null, "least_direct_gap_slope_with_log_volume_eV": null, "log_moment_slope_with_log_volume": 0.09, "hydrostatic_bulk_modulus_GPa": 136}, "structure": {"cell": {"a": 8.551, "b": 8.566, "c": 8.581, "alpha": 60.19, "beta": 60.33, "gamma": 60.32}, "sites": [["Mn", "1a", 0, 0, 0], ["Mn", "1a", 0.4985, 0.4999, 0.4966], ["Ti", "1a", 0.146, 0.1474, 0.1464], ["Ti", "1a", 0.3563, 0.3589, 0.3569], ["Ti", "1a", 0.8524, 0.8545, 0.8531], ["V", "1a", 0.6413, 0.6407, 0.6397], ["P", "1a", 0.0372, 0.4563, 0.7523], ["P", "1a", 0.2497, 0.9575, 0.5458], ["P", "1a", 0.4538, 0.7541, 0.0374], ["P", "1a", 0.5458, 0.2512, 0.9563], ["P", "1a", 0.7517, 0.0384, 0.4548], ["P", "1a", 0.9554, 0.5468, 0.2488], ["O", "1a", 0.0088, 0.385, 0.1807], ["O", "1a", 0.0605, 0.2625, 0.9158], ["O", "1a", 0.0858, 0.9337, 0.7388], ["O", "1a", 0.1113, 0.5152, 0.3075], ["O", "1a", 0.1827, 0.0101, 0.3834], ["O", "1a", 0.2296, 0.4497, 0.5911], ["O", "1a", 0.2595, 0.9175, 0.0638], ["O", "1a", 0.3079, 0.1136, 0.5143], ["O", "1a", 0.3834, 0.1846, 0.007], ["O", "1a", 0.4112, 0.7651, 0.5514], ["O", "1a", 0.4471, 0.5924, 0.2301], ["O", "1a", 0.4861, 0.6998, 0.8797], ["O", "1a", 0.5139, 0.3088, 0.1123], ["O", "1a", 0.5524, 0.4128, 0.7634], ["O", "1a", 0.5902, 0.2308, 0.4481], ["O", "1a", 0.6145, 0.8221, 0.989], ["O", "1a", 0.6962, 0.8802, 0.4867], ["O", "1a", 0.7395, 0.0877, 0.932], ["O", "1a", 0.7629, 0.5518, 0.4086], ["O", "1a", 0.8198, 0.9887, 0.6153], ["O", "1a", 0.8802, 0.4901, 0.6934], ["O", "1a", 0.9152, 0.0634, 0.2615], ["O", "1a", 0.9329, 0.7406, 0.0847], ["O", "1a", 0.9872, 0.6167, 0.8202]], "relaxed_in": "r²SCAN+U (U = 1.7 eV on Mn, 1.4 eV on Ti and 1 eV on V)", "starting_structure": "a calculated one from the Materials Project"}, "ground_state": {"method": "r²SCAN+U", "program": "dft", "energy_above_hull_meV_per_atom": 0, "band_gap_eV": 0.81, "magnetic_order": "antiferromagnetic", "kind_of_order_is_decided_in_this_method": false}, "notes_on_the_results": {"notes": ["With 2% less and more volume (steps of 0.02 in ln V), and the shape and atoms relaxed, in the same magnetic order, the pressure changes by +2.81 and −2.63 GPa, which is a bulk modulus of 136 GPa. Each 1% of volume changes a by 0.37%, b by 0.38% and c by 0.39%, and the angles too.", "The r²SCAN+U gap changes by −1 meV when squeezed and by +12 meV when stretched. Those make no single slope. The squeezed side alone gives a dE/d ln V of 0.06 eV and the stretched side 0.58, and neither counts as a result.", "The least direct gap changes by +1 meV when squeezed and by +11 meV when stretched. Those make no single slope. The squeezed side alone gives a dE/d ln V of −0.07 eV and the stretched side 0.56, and neither counts as a result.", "The integral of the spin density's size, which is 0.36 μB per atom, changes by −0.19% when squeezed and by +0.18% when stretched, so d ln m/d ln V is 0.09.", "The remaining notes are on the crystal's structure and ground state.", "The crystal's structure is within 0.1 Å of space group R3.", "The crystal's relaxation began in space group R3 with 36 atoms in the primitive cell, and didn't keep that symmetry.", "The magnetic order is undecided, since the lowest states are too close to rank with confidence."]}, "run_times": {"this_property": ["r²SCAN+U relaxation in a fixed cell, 9 runs (72 atoms, 48 k-points, spin-polarised): from 12 min (6 steps) to 36 min (8 steps) on 16 vCPUs (AMD EPYC), summing to 3.3 h.", "r²SCAN+U single point with band energies, 3 runs (72 atoms, 48 k-points, spin-polarised): from 4.2 min (bands at 46 k-points) to 6.5 min (bands at 47 k-points) on 16 vCPUs (AMD EPYC), summing to 17 min.", "Together these used 57 vCPU-hours."]}}